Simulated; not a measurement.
{"formula": "As2P", "space_group": "Cm", "property": "Pockels effect", "method": {"name": "r²SCAN perturbation theory for χ⁽²⁾, the Raman tensors and the Born charges, and r²SCAN+rVV10 finite displacements for the vibrations at Γ, in a clamped cell at 0 K and at low optical frequency", "program": "The DFT code, with our own scripts for combining those by Veithen, Gonze and Ghosez's formula", "known_error": "The error of these figures isn't known, since our tests against measurement counted no such run."}, "caution": "Some of these results are doubtful; see the notes after them.", "values": {"largest_r_pm_per_V": null, "largest_n3r_pm_per_V": null, "largest_n3r_over_the_permittivity_along_the_field_pm_per_V": null}, "structure": {"cell": {"a": 11.093, "b": 3.514, "c": 8.303, "beta": 121.57}, "sites": [["As", "2a", 0, 0, 0], ["As", "2a", 0.1767, 0, 0.646], ["As", "2a", 0.3685, 0, 0.5766], ["As", "2a", 0.7871, 0, 0.3364], ["P", "2a", 0.5405, 0, 0.2168], ["P", "2a", 0.7522, 0, 0.869]], "relaxed_in": "r²SCAN+rVV10", "starting_structure": "a calculated one from the Alexandria database"}, "ground_state": {"method": "r²SCAN+rVV10", "program": "dft", "energy_above_hull_meV_per_atom": 41, "magnetic_order": "none"}, "notes_on_the_results": {"notes": ["This run failed a check, so its figures are only in these notes, as calculated, and aren't given as values. In r²SCAN+rVV10 the least direct gap is only 0.41 eV, under our limit of 0.7 eV, below which a response of third order depends strongly on the gap, and may not be converged.", "The electrons' response keeps r²SCAN's own gap, which is about 0.9 eV on its k-mesh, though a mesh can miss the band edges. The cell is clamped, as above its acoustic resonances, so the part that a piezoelectric strain adds is left out.", "r in pm/V, with its electrons' and its ions' parts in brackets, and x along a, y along b and z normal to both: r₁₁ = +6.24 (+6.29, −0.05), r₁₃ = −6.04 (−5.15, −0.89), r₅₁ = −3.99 (−4.08, +0.08), r₅₃ = +2.75 (+2.72, +0.02), r₃₁ = +1.83 (+2.26, −0.43), r₃₃ = −1.33 (−0.96, −0.37), and the other independent entries are smaller.", "The largest coefficient for any polarisation of the light and direction of the field is 11.2 pm/V, for light polarised at θ = 62° from z and φ = 180° from x, and a field at θ = 50° from z and φ = 180° from x. The clamped permittivity along that field is 10.8.", "Of that coefficient, taken as positive, the electrons give +10.9 pm/V and the ions +0.36. The ions' largest parts come from the vibrations at 244 cm⁻¹ (+0.18 pm/V, with its kinetic energy 99% on As) and 63 cm⁻¹ (+0.06 pm/V, with 84% on As and 16% on P).", "The electrons' refractive index n at low frequency is 3.127 for light polarised at θ = 74° from z and φ = 180° from x; 3.666 along b; 3.752 at θ = 16° from z and φ = 0° from x (x lies along a, and z is normal to a and b). A field E changes the refractive index n by −n³rE/2.", "The product n³r reaches 357 pm/V, for light polarised at θ = 53° from z and φ = 180° from x, and a field at θ = 51° from z and φ = 180° from x. There n is 3.191 and r is 11.0 pm/V, of which the electrons give +10.7 pm/V and the ions +0.25. The ions' largest parts come from the vibrations at 244 cm⁻¹ (+0.17 pm/V, with its kinetic energy 99% on As) and 125 cm⁻¹ (−0.05 pm/V, with 88% on As and 12% on P).", "The ratio of n³r to the clamped permittivity along the field reaches 34.1 pm/V, for light polarised at θ = 52° from z and φ = 180° from x, and a field at θ = 61° from z and φ = 180° from x. There n is 3.195, the clamped permittivity is 10.3, and r is 10.8 pm/V, of which the electrons give +10.6 pm/V and the ions +0.11. The ions' largest parts come from the vibrations at 244 cm⁻¹ (+0.17 pm/V, with its kinetic energy 99% on As) and 125 cm⁻¹ (−0.04 pm/V, with 88% on As and 12% on P).", "The remaining notes are on the crystal's structure and ground state.", "In r²SCAN+rVV10, a gap as narrow as this crystal's is often half the real one, or less."]}, "run_times": {"this_property": ["r²SCAN DFPT Raman tensors and χ⁽²⁾ with their ground state (6 atoms, 147 k-points, 720-point k-mesh for the density and further k-points of its own for the field's response): 9.8 min on 16 vCPUs (Intel Xeon).", "r²SCAN+rVV10 finite-difference Γ-point phonons with their ground state (6 atoms, 288 k-points): 2.1 min on 16 vCPUs (Intel Xeon).", "r²SCAN DFPT permittivity and Born charges with their ground state (6 atoms, 288 k-points, further k-points of its own for the field's response): 2.5 min on 16 vCPUs (Intel Xeon).", "Together these used 3.8 vCPU-hours."]}}